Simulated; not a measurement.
{"formula": "C10H18N4O2", "space_group": "P2_12_12", "property": "spin–orbit splittings at the band edges", "method": {"name": "r²SCAN with spin–orbit coupling", "program": "dft", "known_error": "In our tests on 11 semiconductors with no atom heavier than tellurium, r²SCAN's split-off energies were typically 5% under the measured ones (in Carrier and Wei, arXiv:cond-mat/0403409), while its gaps are usually too narrow, and its spin splittings have had only one test against measurement (Sakano et al., arXiv:1205.3005)."}, "notes": ["The bands, and so the gap, were made self-consistent with spin–orbit coupling, with no atom moved.", "Coordinates of k are in the reciprocal axes of the conventional cell.", "The remaining notes are on the crystal's structure and ground state.", "In a crystal of molecules, the gap in r²SCAN+rVV10 was typically 35 to 45% narrower than by G₀W₀ in our tests."], "caution": "The crystal's structure or ground state is in some doubt; see the notes after the results.", "structure": {"cell": {"a": 7.049, "b": 9.553, "c": 7.738}, "sites": [["C", "4c", 0.1187, 0.2057, 0.0983], ["C", "4c", 0.12, 0.675, 0.7079], ["C", "4c", 0.189, 0.9255, 0.6291], ["C", "4c", 0.2261, 0.6017, 0.8553], ["C", "4c", 0.2323, 0.2774, 0.372], ["H", "4c", 0.0334, 0.8648, 0.4098], ["H", "4c", -0.0008, 0.1573, 0.0314], ["H", "4c", -0.0159, 0.35, 0.2591], ["H", "4c", -0.0019, 0.7337, 0.7564], ["H", "4c", 0.0682, 0.602, 0.6104], ["H", "4c", 0.1759, 0.2896, 0.0162], ["H", "4c", 0.1361, 0.5768, 0.9654], ["H", "4c", 0.2103, 0.004, 0.1904], ["H", "4c", 0.2047, 0.248, 0.5068], ["O", "4c", 0.2332, 0.015, 0.7358], ["N", "4c", 0.0598, 0.9431, 0.5021], ["N", "4c", 0.0602, 0.2596, 0.2685]], "relaxed_in": "r²SCAN+rVV10", "starting_structure": "a measured one from the Crystallography Open Database"}, "values": {"r²SCAN_gap_without_the_coupling_eV": 4.6, "r²SCAN_gap_with_the_coupling_eV": 4.6, "valence_top_at": "zone-boundary point k = (0, 0, 0.5)", "conduction_bottom_at": "near k = (0.02, 0.44, 0.5)", "valence_spin_splitting_meV": 0, "valence_spin_splitting_coefficient_α_eV_Å": "under 0.05", "conduction_spin_splitting_meV": 1}, "ground_state": {"method": "r²SCAN+rVV10", "program": "dft", "energy_above_hull_meV_per_atom": 162, "magnetic_order": "none"}, "notes_on_the_results": {"notes": ["Without the coupling, neither edge is a threefold level that lies clear of the other bands, so no split-off energy is given.", "Spins at the valence edge: the band's two branches lie within 1 meV of each other. Near the zone-boundary point k = (0, 0, 0.5) they have no splitting that is linear in k, or one with a coefficient under 0.05 eV Å.", "Spins at the conduction edge: the band's two branches lie within 1 meV of each other. The edge lies 0.045 Å⁻¹ from the zone-boundary point k = (0, 0.5, 0.5), where time reversal makes them meet, and 1.9 meV lower than the band there. That is more than the splitting, so the edge has been moved by something else, and no linear coefficient describes it.", "The remaining notes are on the crystal's structure and ground state.", "Its volume ends 10% smaller and its cell's a ends 8% shorter than in the measured structure from which it began. The calculation leaves out thermal and zero-point expansion."]}, "run_times": {"this_property": ["r²SCAN single point, 2 runs (68 atoms): 9 s (24 k-points) and 17 s (72 k-points) on 16 vCPUs (Intel Xeon).", "r²SCAN single point with band energies, 3 runs (68 atoms, 24 k-points): from 11 s (bands at 7 k-points) to 23 s (bands at 44 k-points) on 16 vCPUs (Intel Xeon), summing to 46 s.", "r²SCAN+SOC single point with band energies (68 atoms, 24 k-points, with a search for the band edges over many further k-points): 3.0 min on 16 vCPUs (Intel Xeon).", "Together these used 68 vCPU-minutes."]}}